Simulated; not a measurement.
{"material": "amorphous Lu₀.₇Hf₀.₃O₁.₂N₀.₃ on GaN", "family": "amorphous insulators on GaN and silicon carbide", "design": {"channel": "GaN", "host": "Lu", "guest": "Hf", "share": 0.3, "nitrogen": 0.2}, "what": "one cell of amorphous Lu₀.₇Hf₀.₃O₁.₂N₀.₃", "formula": "Hf12Lu28N12O48", "method": "Quenched from the melt with the learned potential PET-MAD, which also gave the vibrations, and relaxed with its cell in r²SCAN (our DFT code). The gap with vibrations is from one snapshot, so its difference from the gap at rest is noisy. A gap is at Γ. It passes over one filled level for every 20 anions, and up to as many empty ones that are spread over fewer than ten atoms. The optical permittivity is from r²SCAN in VASP.", "check_against_measurements": {"summary": "Barriers for holes were compared with 18 photoemission values from three groups, mostly of simple oxides on GaN. A change of insulator within one group's values was 0.63 eV off, against 1.03 eV for predicting no change, but among the metal oxides alone it was hardly better than predicting no change. Barriers for electrons failed the same check (1.6 eV off, no better than no change), and oxynitrides, the interface's own dipole and the other properties are unchecked.", "properties": {"barrier for holes": {"bar": "missed, with an error in a change of 0.63 eV, where 0.5 was allowed and predicting no change gives 1.03", "least_change_taken_as_resolved": "0.65 eV"}}, "failed": {"barrier for electrons": "an error in a change of 1.63 eV, against a bar of 0.50 and 1.60 for predicting no change"}}, "known_limit": "Against 12 measured cases on GaN and SiC, ten of this method's conduction edges were within about 0.8 eV, as often high as low. MgO's was about 3 eV too low, and that of an oxide of Al and Ti 1.5 eV too high. So a change in the barrier for electrons between insulators was no better than predicting none.", "caveats": ["By our own rule, a cell is partly crystallised if its cations' strongest Bragg peak is over half a perfect crystal's. Glassy ones have 0.15 to 0.4 of it, and some lie between.", "The hybrid's gaps of these glasses can miss those of real films by about 2 eV either way. Silica's is 9.9 eV against a measured 8.9 (Afanas'ev and Stesmans, 2000), and MgO's barriers on GaN are 2.3 eV for holes and 0.1 for electrons, against a measured 1.2 and 2.8 (Supardan and colleagues, 2019)."], "quench_ps": 14.7, "partly_crystallised": true, "density_g_cm3": 9.734, "optical_permittivity_zz": 4.379, "gap_ev": {"r2scan": 3.215, "hse06": 4.109, "dielectric_dependent_pbe0": 4.66, "dielectric_dependent_pbe0_with_vibrations": 4.461}, "cations": {"Hf": {"anions_around": 6.0, "median_bond_angstrom": 2.12}, "Lu": {"anions_around": 6.179, "median_bond_angstrom": 2.253}}, "largest_force_left_ev_angstrom": 0.043, "structure_from_learned_potential": {"lattice_angstrom": [[11.085, 0.0, 0.0], [0.0, 11.085, 0.0], [0.0, 0.0, 11.085]], "sites_fractional": [["O", 0.5077, 0.6302, 0.7174], ["Lu", 0.3703, 0.4386, 0.5008], ["N", 0.4553, 0.0438, 0.8078], ["O", 0.4015, 0.9814, 0.0565], ["Lu", 0.879, 0.7821, 0.7437], ["Lu", 0.937, 0.4871, 0.9495], ["N", 0.0831, 0.402, 0.0422], ["Lu", 0.4912, 0.4427, 0.8109], ["O", 0.934, 0.5294, 0.4962], ["O", 0.0893, 0.123, 0.2348], ["Hf", 0.4982, 0.1346, 0.9743], ["N", 0.4386, 0.7074, 0.2124], ["Lu", 0.9439, 0.7139, 0.4425], ["O", 0.5844, 0.9573, 0.3018], ["N", 0.9225, 0.3504, 0.7932], ["Hf", 0.539, 0.5679, 0.2919], ["Hf", 0.3466, 0.8969, 0.8649], ["Lu", 0.3951, 0.3042, 0.2385], ["N", 0.7082, 0.516, 0.2023], ["Lu", 0.6833, 0.1167, 0.2414], ["O", 0.1954, 0.6248, 0.1492], ["O", 0.9644, 0.3498, 0.2638], ["Lu", 0.8237, 0.4312, 0.3572], ["Hf", 0.2201, 0.312, 0.9527], ["N", 0.8422, 0.8224, 0.2981], ["O", 0.7217, 0.1822, 0.6654], ["O", 0.4603, 0.4647, 0.1476], ["O", 0.2672, 0.0676, 0.5371], ["O", 0.7922, 0.7579, 0.5588], ["Lu", 0.4219, 0.008, 0.4214], ["Lu", 0.9929, 0.9567, 0.2787], ["O", 0.5148, 0.1253, 0.5429], ["Hf", 0.6296, 0.401, 0.0661], ["N", 0.5813, 0.2898, 0.9052], ["N", 0.2061, 0.2191, 0.7989], ["N", 0.2243, 0.4048, 0.3247], ["O", 0.3307, 0.1224, 0.2961], ["O", 0.7116, 0.8849, 0.8096], ["O", 0.2165, 0.6974, 0.9097], ["Lu", 0.1606, 0.1851, 0.4063], ["Lu", 0.6493, 0.6201, 0.5764], ["Hf", 0.8137, 0.6756, 0.1819], ["Hf", 0.0466, 0.0506, 0.8691], ["O", 0.7188, 0.4396, 0.5586], ["O", 0.6324, 0.0355, 0.0503], ["O", 0.8061, 0.353, 0.023], ["Lu", 0.364, 0.6087, 0.0389], ["O", 0.3283, 0.4543, 0.9064], ["Lu", 0.531, 0.8585, 0.1241], ["Lu", 0.6207, 0.0044, 0.6703], ["O", 0.9539, 0.587, 0.2808], ["O", 0.0934, 0.8107, 0.3839], ["O", 0.7533, 0.9927, 0.5128], ["O", 0.0263, 0.0349, 0.4529], ["O", 0.0926, 0.4676, 0.6791], ["O", 0.4786, 0.5963, 0.4681], ["O", 0.1036, 0.1607, 0.0071], ["Lu", 0.2486, 0.7583, 0.2763], ["Hf", 0.089, 0.7885, 0.9983], ["O", 0.0354, 0.7709, 0.6235], ["O", 0.2812, 0.8275, 0.7015], ["O", 0.9992, 0.1013, 0.6979], ["Hf", 0.6123, 0.2866, 0.5207], ["O", 0.3178, 0.8475, 0.4378], ["O", 0.572, 0.244, 0.1534], ["Lu", 0.8774, 0.1338, 0.5389], ["O", 0.3425, 0.2202, 0.0516], ["Hf", 0.699, 0.8523, 0.4171], ["Lu", 0.9591, 0.2237, 0.1153], ["O", 0.7028, 0.7759, 0.0582], ["Lu", 0.794, 0.9475, 0.9886], ["O", 0.7487, 0.2345, 0.3984], ["O", 0.6754, 0.6669, 0.3786], ["O", 0.472, 0.3475, 0.6421], ["Lu", 0.396, 0.7345, 0.5756], ["O", 0.1389, 0.8765, 0.1587], ["N", 0.961, 0.8819, 0.9016], ["Lu", 0.1108, 0.4573, 0.4898], ["O", 0.8797, 0.1145, 0.9352], ["Lu", 0.3551, 0.1769, 0.671], ["O", 0.5775, 0.5415, 0.9551], ["O", 0.2335, 0.3075, 0.5609], ["O", 0.0067, 0.2845, 0.516], ["O", 0.9423, 0.6636, 0.0532], ["O", 0.8528, 0.0636, 0.1767], ["Lu", 0.6219, 0.7076, 0.871], ["Lu", 0.23, 0.0543, 0.1121], ["Lu", 0.8854, 0.4978, 0.6781], ["Hf", 0.095, 0.4789, 0.2068], ["O", 0.978, 0.6228, 0.8093], ["Hf", 0.0711, 0.283, 0.6954], ["O", 0.2474, 0.5954, 0.5533], ["O", 0.5499, 0.8569, 0.5485], ["N", 0.514, 0.3688, 0.3856], ["O", 0.4553, 0.7715, 0.9509], ["Lu", 0.7723, 0.2439, 0.8467], ["Lu", 0.1547, 0.6489, 0.7282], ["O", 0.7521, 0.6215, 0.7526], ["Lu", 0.154, 0.9078, 0.5437], ["N", 0.19, 0.9487, 0.9318]]}, "structure_after_r2scan": {"lattice_angstrom": [[11.126, 0.038, -0.254], [0.038, 10.977, 0.031], [-0.254, 0.031, 11.148]], "sites_fractional": [["O", 0.5092, 0.631, 0.7185], ["Lu", 0.3659, 0.4406, 0.4942], ["N", 0.4538, 0.0422, 0.8076], ["O", 0.4005, 0.9812, 0.0525], ["Lu", 0.8798, 0.7815, 0.7476], ["Lu", 0.9362, 0.4901, 0.9485], ["N", 0.0836, 0.4013, 0.0413], ["Lu", 0.4848, 0.4432, 0.811], ["O", 0.925, 0.528, 0.4958], ["O", 0.0897, 0.1215, 0.2299], ["Hf", 0.4967, 0.1339, 0.9725], ["N", 0.4368, 0.7081, 0.2131], ["Lu", 0.9432, 0.7162, 0.4485], ["O", 0.5819, 0.9587, 0.3033], ["N", 0.9299, 0.348, 0.7926], ["Hf", 0.5387, 0.5661, 0.295], ["Hf", 0.344, 0.8961, 0.8671], ["Lu", 0.398, 0.3032, 0.236], ["N", 0.7104, 0.5145, 0.2095], ["Lu", 0.6869, 0.1108, 0.24], ["O", 0.1929, 0.6281, 0.1392], ["O", 0.9642, 0.3519, 0.2584], ["Lu", 0.8257, 0.4198, 0.3595], ["Hf", 0.2189, 0.3145, 0.9497], ["N", 0.8365, 0.8236, 0.3026], ["O", 0.7237, 0.1788, 0.6654], ["O", 0.4626, 0.4643, 0.1454], ["O", 0.2674, 0.0704, 0.5319], ["O", 0.7917, 0.7512, 0.5649], ["Lu", 0.4224, 0.0074, 0.4207], ["Lu", 0.994, 0.9547, 0.2759], ["O", 0.5135, 0.1257, 0.5446], ["Hf", 0.631, 0.4003, 0.0678], ["N", 0.5789, 0.2892, 0.9055], ["N", 0.2118, 0.2221, 0.7955], ["N", 0.2258, 0.4072, 0.3228], ["O", 0.3298, 0.1241, 0.2929], ["O", 0.7116, 0.8826, 0.8117], ["O", 0.2248, 0.7035, 0.908], ["Lu", 0.1584, 0.1879, 0.4017], ["Lu", 0.6483, 0.616, 0.5809], ["Hf", 0.8168, 0.6736, 0.185], ["Hf", 0.0418, 0.0485, 0.8686], ["O", 0.7179, 0.4344, 0.5696], ["O", 0.6308, 0.0317, 0.0525], ["O", 0.8058, 0.3588, 0.019], ["Lu", 0.3652, 0.6106, 0.0379], ["O", 0.324, 0.4581, 0.903], ["Lu", 0.532, 0.8569, 0.1246], ["Lu", 0.6215, 0.0025, 0.6713], ["O", 0.9684, 0.5926, 0.2886], ["O", 0.0926, 0.8093, 0.3859], ["O", 0.756, 0.9851, 0.5212], ["O", 0.0239, 0.0379, 0.4477], ["O", 0.0914, 0.4705, 0.6732], ["O", 0.4747, 0.6, 0.4678], ["O", 0.1029, 0.162, 0.0015], ["Lu", 0.2463, 0.7514, 0.2813], ["Hf", 0.0958, 0.7853, 0.9996], ["O", 0.0346, 0.7772, 0.6272], ["O", 0.2806, 0.8286, 0.7003], ["O", 0.0037, 0.0976, 0.6946], ["Hf", 0.611, 0.2866, 0.5229], ["O", 0.3161, 0.8496, 0.4377], ["O", 0.5753, 0.2438, 0.1562], ["Lu", 0.8766, 0.1305, 0.5388], ["O", 0.3433, 0.2213, 0.0492], ["Hf", 0.6954, 0.8485, 0.4206], ["Lu", 0.9604, 0.2247, 0.1085], ["O", 0.7046, 0.7742, 0.0608], ["Lu", 0.7933, 0.9476, 0.9907], ["O", 0.7457, 0.2313, 0.4003], ["O", 0.6717, 0.6642, 0.3869], ["O", 0.4721, 0.3485, 0.6397], ["Lu", 0.396, 0.7357, 0.5781], ["O", 0.1416, 0.8754, 0.161], ["N", 0.9591, 0.8811, 0.9087], ["Lu", 0.1053, 0.4624, 0.4838], ["O", 0.8745, 0.115, 0.9311], ["Lu", 0.356, 0.1791, 0.6686], ["O", 0.5768, 0.5403, 0.9559], ["O", 0.2297, 0.3112, 0.5585], ["O", 0.0018, 0.2858, 0.5104], ["O", 0.9399, 0.6585, 0.0582], ["O", 0.8536, 0.0635, 0.1711], ["Lu", 0.6243, 0.7068, 0.8735], ["Lu", 0.2308, 0.0543, 0.1113], ["Lu", 0.8886, 0.4991, 0.6783], ["Hf", 0.0952, 0.4817, 0.2036], ["O", 0.9886, 0.6262, 0.8137], ["Hf", 0.0734, 0.2841, 0.6905], ["O", 0.2446, 0.5995, 0.5498], ["O", 0.5486, 0.858, 0.5474], ["N", 0.5125, 0.3731, 0.3861], ["O", 0.4594, 0.7712, 0.9508], ["Lu", 0.7712, 0.25, 0.8433], ["Lu", 0.1577, 0.6509, 0.7276], ["O", 0.7572, 0.6178, 0.7636], ["Lu", 0.1547, 0.9101, 0.5431], ["N", 0.1871, 0.9459, 0.9321]]}, "run_times": ["r²SCAN and HSE06 on the channel's crystal in our DFT code (4 atoms): 11 s on 16 vCPUs (Intel Xeon).", "melt, quench and vibrations of the glass with PET-MAD, 6 runs (100 atoms): 1,238 to 2,257 s each on 4 vCPUs (AMD EPYC, Intel Xeon).", "r²SCAN relaxation of the glass in our DFT code, 6 runs (100 atoms): 292 to 908 s each on 16 vCPUs (Intel Xeon).", "levels of the glass in our DFT code, once with HSE06 and twice with dielectric-dependent PBE0, 6 runs (100 atoms): 770 to 1,617 s each on 16 vCPUs (Intel Xeon).", "melt and quench of the insulator on the channel with PET-MAD, 10 runs (284 atoms): 658 to 1,977 s each on 16 vCPUs (AMD EPYC, Intel Xeon).", "r²SCAN relaxation of the stack in our DFT code, 10 runs (374 atoms): 599 to 1,873 s each on 16 vCPUs (Intel Xeon)."]}